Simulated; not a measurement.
{"formula": "Sc13Hf3", "space_group": "Amm2", "property": "orbital make-up of the electronic states", "method": {"name": "r²SCAN, with Löwdin's projections of the states", "program": "our DFT code", "known_error": "In our tests on 61 crystals, our DFT code and VASP agreed within 0.05 eV on a centre and 1 point on a share nine times in ten, but another choice of orbitals often changes a share by 10 to 60% of itself, and typically moves a centre by 0.1 eV, or by 0.3 for an early metal's d and 0.7 for a metal's p."}, "notes": ["Our DFT code projects the states on free atoms' orbitals, made orthogonal by Löwdin's method, and our own script averages over energy, so counts and shares are approximate.", "A shell's centre is the mean energy of the middle 80% of its filled states, over all its element's atoms, and its marks are the means around their 10% and 90% points. Its count includes its share of the bonds, so a formally empty shell has one too.", "Energies are from the Fermi level, and states are counted down to −17 eV. A shell may have gaps between its marks, so its centre is a mean and needn't be a level. Weight in a distant band can pull a mark far out, and the centre too.", "Densities of states are of both spins, and are converged to about 5%, except beside narrow peaks and in dips. Those at the Fermi level are averaged over about 0.1 eV, so beside a steep edge they take in its tail.", "The rest of the states lies in shells that aren't named, such as most elements' outer s, or in no orbital, as between the atoms. Most metals' empty p shells aren't projected on, so their neighbours' counts and shares take in part of that weight.", "The d shell of Sc is wide enough to take in part of the neighbours' states, so its weight in the filled states and at the Fermi level can be too high.", "These states are calculated without spin–orbit coupling, which would split Hf 5d.", "The remaining notes are on the crystal's structure and ground state.", "r²SCAN can give a metal moments that are too large, or that the real one lacks, and can choose the wrong order."], "structure": {"cell": {"a": 6.553, "b": 10.46, "c": 11.329}, "sites": [["Sc", "2a", 0, 0, -0.0008], ["Sc", "2a", 0, 0, 0.4956], ["Sc", "2b", 0.5, 0, 0], ["Sc", "4c", 0.2518, 0, 0.7461], ["Sc", "4d", 0, 0.2408, 0.1666], ["Sc", "4e", 0.5, 0.2443, 0.1635], ["Sc", "8f", 0.253, 0.2417, 0.4138], ["Hf", "2b", 0.5, 0, 0.4953], ["Hf", "4c", 0.2531, 0, 0.2487]], "relaxed_in": "r²SCAN", "starting_structure": "a calculated one from the Alexandria database"}, "values": {"filled_shells": {"Sc 3d": {"electrons_per_atom": 1.8, "centre_eV": -0.95, "lower_mark_eV": -2.2, "upper_mark_eV": -0.2}, "Hf 5d": {"electrons_per_atom": 3.2, "centre_eV": -1.09, "lower_mark_eV": -2.3, "upper_mark_eV": -0.3}}, "states_at_the_fermi_level_per_eV_per_atom": 0.81, "mean_states_per_eV_per_atom_in_ranges_from_the_fermi_level": {"−1.5 to 0 eV": 1.23, "−0.3 to 0 eV": 1.0, "0 to 0.3 eV": 0.83, "0 to 1.5 eV": 1.46}, "shares_at_the_fermi_level_percent": {"Sc 3d": 68, "Hf 5d": 17, "the rest": 15}, "states_at_the_fermi_level_per_eV_per_atom_of_its_element": {"Sc 3d": 0.68, "Hf 5d": 0.74}}, "ground_state": {"method": "r²SCAN", "program": "our DFT code", "energy_above_hull_meV_per_atom": 15, "magnetic_order": "ferromagnetic"}, "notes_on_the_results": {"notes": ["Within 1.5 eV of the Fermi level the density of states, per eV and atom and averaged over about 0.1 eV, is highest (2.22) at +1.45 eV. Within 1.5 eV of the Fermi level it is lowest (0.79) at +0.10 eV."]}, "run_times": {"this_property": ["Our DFT code, r²SCAN single point with density of states (16 atoms, 150 k-points, 810-point k-mesh for the density of states, spin-polarised): 4.4 min on 16 vCPUs (AMD EPYC)."]}}